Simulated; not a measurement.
{"formula": "Cs2Th(PO4)2", "space_group": "I4_1/amd", "property": "relaxed structure and formation energy", "method": {"name": "r²SCAN", "program": "our DFT code", "known_error": "On oxides and halides in our tests, it missed measured formation enthalpies by 0.07 eV per atom and volumes by 1% on average. Its competing phases and elements may have used any of our builds. Put on one zero, their energies agreed within 0.13 meV per atom in nine of ten, but about one magnetic run in fifty ended in another state."}, "notes": ["A learned potential took the relaxation's first steps, and DFT finished it. No distortion of lower symmetry was looked for, except any that an order of spins or orbitals brings, so the crystal may be unstable against one.", "The values with spin–orbit coupling rest on a further run, with no atom moved. All the others leave it out. In our tests on ThN and ThTe, the coupling raised the formation energy by 0.01 eV per atom in our DFT code, but by 0.06 and 0.03 in VASP.", "The hull is built from a list of measured and predicted phases of these elements, in the same method. Most of those were relaxed by a learned potential and then loosely by DFT, which in a few left the potential's cell as it was.", "In our tests the cohesive energies of Th to Cm missed by up to 1 eV per atom.", "A label such as O1 counts that element's sites, in the structure's order.", "The formation energy is relative to bcc Cs, fcc Th, black P (measured enthalpies usually start from red P or else from white P, which lies higher) and O₂ molecules.", "Our list of phases has no other structure of this formula, so none was compared.", "Thorium has no stable isotope, so this crystal is radioactive.", "The gap in r²SCAN is typically 20 to 30% too narrow, by our tests."], "values": {"formation_energy_eV_per_atom": -2.931, "energy_above_hull_meV_per_atom": 0, "cohesive_energy_eV_per_atom": 5.76, "band_gap_eV": 4.48, "gap_is_direct": false, "least_direct_gap_eV": 4.62, "density_g_per_cm3": 4.98, "volume_Å3_per_atom": 17.66, "magnetic_order": "none", "formation_energy_with_spin_orbit_eV_per_atom": -2.931, "band_gap_with_spin_orbit_eV": 4.47, "least_direct_gap_with_spin_orbit_eV": 4.62, "dimensions_of_bonding": 3, "is_polar": false, "nearest_neighbours_Å": {"P–O": 1.54, "Th–O": 2.39, "Cs–O": 3.0}, "neighbours": {"Cs": "8 O (4 at 3.00 and 4 at 3.38 Å)", "Th": "8 O (4 at 2.39 and 4 at 2.50 Å)", "P": "4 O at 1.54 Å", "O1": "1 P at 1.54 Å, 1 Th at 2.39 Å and 2 Cs at 3.38 Å", "O2": "1 P at 1.54 Å, 1 Th at 2.50 Å and 2 Cs at 3.00 Å"}, "shortest_distances_of_other_pairs_Å": {"Cs–Cs": 3.61}, "lowest_mixture_of_other_formulas": [{"formula": "CsTh2(PO4)3", "space_group": "C2/c", "share_of_atoms": 0.554, "formation_energy_eV_per_atom": -3.128, "structure_is_from": "the Materials Project"}, {"formula": "Cs4P2O7", "space_group": "P6_3/mmc", "share_of_atoms": 0.4, "formation_energy_eV_per_atom": -2.413, "structure_is_by_analogy": true}, {"formula": "ThO2", "space_group": "Fm-3m", "share_of_atoms": 0.046, "formation_energy_eV_per_atom": -4.194, "structure_is_from": "the Materials Project"}], "energy_above_that_mixture_meV_per_atom": -40}, "structure": {"origin_choice": 2, "cell": {"a": 7.22, "c": 17.613}, "sites": [["Cs", "8c", 0, 0, 0], ["Th", "4b", 0, 0.25, 0.375], ["P", "8e", 0, 0.25, 0.197], ["O", "16h", 0, 0.0769, 0.6044], ["O", "16h", 0, 0.0818, 0.251]], "relaxed_in": "r²SCAN", "before_relaxation": {"source": "a guess, made by putting other elements into another crystal's structure, and relaxing or resizing it with learned potentials", "space_group": "I4_1/amd", "origin_choice": 2, "cell": {"a": 7.203, "c": 17.599}, "sites": [["Cs", "8c", 0, 0, 0], ["Th", "4b", 0, 0.25, 0.375], ["P", "8e", 0, 0.25, 0.1981], ["O", "16h", 0, 0.0767, 0.6033], ["O", "16h", 0, 0.0819, 0.2524]]}}, "notes_on_the_results": {"notes": ["Through its 8 O, Th shares edges with 2 P, and corners with 4 P. Through its 4 O, P shares an edge with 1 Th, and corners with 2 Th. That count leaves out Cs.", "The relaxed crystal is itself among the listed phases, one built by analogy with a form of Cs₂ThAs₂O₈.", "No moments survive from a start with parallel spins.", "The band gap is indirect, from the zone-boundary point k = (0.5, 0, 0.5) to Γ. The least direct gap lies at Γ. Here k is in the reciprocal axes of the conventional cell."]}, "run_times": {"relaxation_and_ground_state": ["The learned potential PET-MAD, first guess at the structure, which DFT may not use (26 atoms): 19 s on 4 vCPUs (AMD EPYC).", "Our DFT code, r²SCAN single point, 3 runs (26 atoms): from 12 s (16 k-points) to 59 s (32 k-points, spin-polarised) on 4 vCPUs (Intel Xeon), summing to 2.0 min.", "Our DFT code, r²SCAN relaxation (26 atoms, 32 k-points, 6 steps): 11 s on 16 vCPUs (AMD EPYC).", "Our DFT code, r²SCAN single point with band energies, 2 runs (26 atoms, 32 k-points): 8 s (bands at 16 k-points) and 11 s (bands at 40 k-points) on 16 vCPUs (AMD EPYC).", "Our DFT code, r²SCAN+SOC single point with band energies (26 atoms, 16 k-points, bands at 9 k-points): 11 s on 16 vCPUs (AMD EPYC).", "Together these used 20 vCPU-minutes."]}}